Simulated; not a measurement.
{"formula": "MnCr2O4", "space_group": "Fd-3m", "property": "relaxed structure and formation energy", "method": {"name": "r²SCAN+U (U = 1.7 eV on Mn and 1 eV on Cr)", "program": "dft", "known_error": "On oxides and halides with a U in our tests, it missed measured formation enthalpies by 0.03 eV per atom and volumes by 1% on average. Its competing phases and elements may have used any of our builds. Put on one zero, their energies agreed within 0.13 meV per atom in nine of ten, but about one magnetic run in fifty ended in another state."}, "notes": ["A learned potential took the relaxation's first steps, and DFT finished it. No distortion of lower symmetry was looked for, except any that an order of spins or orbitals brings, so the crystal may be unstable against one.", "The hull is built from a list of measured and predicted phases of these elements, in the same method. Most of those were relaxed by a learned potential and then loosely by DFT, which in a few left the potential's cell as it was.", "The energies of the metals with a U, and of O₂, F₂ and Cl₂, each have a shift that is fitted to measured formation enthalpies.", "The formation energy is relative to Mn's fitted energy, Cr's fitted energy and O₂'s fitted energy.", "In our tests on oxides, the gap in r²SCAN with a U missed measured ones by 0.5 eV on average, and was about as often too wide as too narrow.", "r²SCAN+U can choose the wrong magnetic order, or give one to a crystal that really has none."], "caution": "Some of these results are doubtful; see the notes after them.", "structure": {"origin_choice": 2, "cell": {"a": 8.45}, "sites": [["Mn", "8a", 0.125, 0.125, 0.125], ["Cr", "16d", 0.5, 0.5, 0.5], ["O", "32e", 0.2641, 0.2641, 0.2641]], "relaxed_in": "r²SCAN+U (U = 1.7 eV on Mn and 1 eV on Cr)", "before_relaxation": {"source": "a measured one from the Crystallography Open Database", "space_group": "Fd-3m", "origin_choice": 2, "cell": {"a": 8.437}, "sites": [["Mn", "8a", 0.125, 0.125, 0.125], ["Cr", "16d", 0.5, 0.5, 0.5], ["O", "32e", 0.264, 0.264, 0.264]]}}, "values": {"formation_energy_eV_per_atom": -2.338, "energy_above_hull_meV_per_atom": 0, "band_gap_eV": 2.84, "gap_is_direct": false, "least_direct_gap_eV": 2.94, "density_g_per_cm3": 4.91, "volume_Å3_per_atom": 10.78, "magnetic_order": "ferrimagnetic", "kind_of_order_is_decided_in_this_method": true, "net_moment_μB_per_formula_unit": 1.0, "dimensions_of_bonding": 3, "is_polar": false, "nearest_neighbours_Å": {"Cr–O": 2.0, "Mn–O": 2.04}, "neighbours": {"Mn": "4 O at 2.04 Å [MnO₄ tetrahedron]", "Cr": "6 O at 2.00 Å [CrO₆ octahedron, angles 83 to 97°]", "O": "3 Cr at 2.00 Å and 1 Mn at 2.04 Å"}, "shortest_distances_of_other_pairs_Å": {"Cr–Cr": 2.99, "Mn–Cr": 3.5, "Mn–Mn": 3.66}, "lowest_mixture_of_other_formulas": [{"formula": "Mn6Cr9O20", "space_group": "R-3m", "share_of_atoms": 0.833, "formation_energy_eV_per_atom": -2.297, "structure_is_from": "the Materials Project"}, {"formula": "Cr2O3", "space_group": "R-3c", "share_of_atoms": 0.159, "formation_energy_eV_per_atom": -2.375, "structure_is_from": "the Materials Project"}, {"formula": "Cr", "share_of_atoms": 0.008}]}, "measured": ["Measured at an unlisted temperature: a = 8.437 Å (Raccah et al., Journal of Applied Physics, 1966; COD 9012051). The relaxed volume is 0.5% larger. In the measured cell, the relaxed fractional coordinates put every atom within 0.01 Å of its measured place.", "The measured magnetic order is ferrimagnetic, in an incommensurate, transverse conical pattern, at 1.6 K, by neutron diffraction, on a powder (Pardo-Sainz et al., Physical Review B, 2023).", "The measured net moment is about 1.1 μB per formula unit, in a non-collinear spiral order, at 5 K, from magnetisation curves, on a powder (Tobia et al., arXiv:1411.2461, 2014).", "The measured Curie temperature is 41 K, from the heat capacity, on a single crystal (Pardo-Sainz et al., Physical Review B, 2023).", "Another published value of the Curie temperature is about 48 K (quoted by Kassem et al., arXiv:2305.17856, 2023).", "The measured Weiss temperature is −462 K, in a hyperbolic fit for a ferrimagnet, from the magnetic susceptibility, on a polycrystal (Winkler et al., Physical Review B, 2009).", "The measured bulk modulus is 199.2 GPa, by x-ray diffraction under pressure, on a powder (Liu et al., Solid Earth Sciences, 2016).", "A real order can be non-collinear, or repeat over a longer distance than any of the few arrangements that are calculated.", "A measured moment includes the orbital part, which a calculation without spin–orbit coupling leaves out.", "Measured: band gap 2.5 eV (single crystal, 10 K, optical conductivity onset from reflectivity).", "Measured: density 4.97 g/cm³ (spinel).", "Measured: saturation moment per atom 0.1714 μB (net low-temperature moment based on neutron diffraction).", "Measured: saturation moment per atom 0.171 μB (spinel, net moment below Curie temperature, conical spiral structure).", "Measured: saturation moment per atom 0.166 μB (spinel).", "Measured: volume 10.72 Å³/atom (diffraction)."], "notes_on_the_results": {"notes": ["Through its 4 O, Mn shares corners with 12 Cr. Through its 6 O, Cr shares edges with 6 Cr, and corners with 6 Mn.", "Learned potentials relaxed some other structures of this formula and put them higher, and DFT didn't calculate them. The nearest is in space group Pnma, and is estimated to lie about 95 meV per atom higher.", "The relaxed crystal is itself among the listed phases, one from the Materials Project, and the Materials Project or the COD lists a sample in its space group.", "The lowest calculated mixture of competing phases rests on the fitted energy of Cr, with which that metal's compounds are usually off by 0.1 eV for each of its atoms, and seldom by over 0.3. Alloys and other metal-rich compounds of Cr are left out in r²SCAN+U, and one of them might lower the mixture.", "Occupations of the d shells' natural orbitals, out of 1 for each spin, with U = 1 eV on Cr and 1.7 eV on Mn: Mn, majority 1.00 × 2, 0.98 × 3 and minority 0.08 × 3, 0.03 × 2; Cr, majority 0.98 × 3, 0.30 × 2 and minority 0.24 × 2, 0.10, 0.09 × 2.", "The band gap runs from the top of the valence bands at Γ in the minority spin to the bottom of the conduction bands at X in the other. The least direct gap within one spin lies at X."]}, "run_times": {"relaxation_and_ground_state": ["r²SCAN+U single point, 14 runs (spin-polarised): from 4 s (14 atoms, 4×4×4 k-mesh, light settings) to 38 s (14 atoms, 7×7×7 k-mesh) on 4 vCPUs, summing to 3.2 min.", "r²SCAN+U relaxation, 4 runs (spin-polarised, 5 steps): from 12 s (14 atoms, 4×4×4 k-mesh) to 1.7 min (28 atoms, 36 k-points) on 4 vCPUs (Intel Xeon), summing to 2.6 min.", "r²SCAN+U single point with band energies, 3 runs (14 atoms, 7×7×7 k-mesh, spin-polarised): from 8 s (bands at 12 k-points) to 13 s (bands at 33 k-points) on 4 vCPUs, summing to 32 s.", "Together these used 26 vCPU-minutes."]}}